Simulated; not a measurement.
{"formula": "BiIn2GaS6", "space_group": "P2_1/m", "property": "point defect", "of": {"defect": "interstitial H"}, "method": {"name": "HSE06 supercell at one k-point, with the atoms held where r²SCAN+rVV10 left them after a search in PBEsol, and corrected for its size", "program": "VASP 6.6.1, with our DFT code for the band gap and the permittivities, and pydefect 0.10.1 for the correction", "known_error": "Hydrogen's levels were 0.09 eV from measured ones on average in eight semiconductors."}, "notes": ["Charges from +1 to −1 were calculated, in a supercell of 60 atoms whose images lie 11.2 Å apart. There, at one mean-value k-point, away from Γ, VASP relaxed eleven defect structures with PBEsol, and then, with r²SCAN+rVV10, the best at each charge that the defect held. A relaxation stops, often at its first step in the second functional, once it is predicted to gain under 4 meV more in the first or 8 meV in the second, and that gain is counted. One that runs out of steps may have up to 50 meV left. The size correction (after Kumagai and Oba) uses a static permittivity of 13 to 25 by axis.", "Only its likeliest places were calculated, so a lower one may have been missed. Only the nearest neighbours are listed, so longer bonds may be left out.", "In such a compound of Bi, HSE06's gap may be too wide as well as too narrow, and the levels' depths err with it.", "The remaining notes are on the crystal's structure and ground state.", "Without spin–orbit coupling, the gap in r²SCAN+rVV10 of a compound of Pb, Bi or Po can be far wider than the real one, as it is in PbTe and Bi₂Te₃.", "With spin–orbit coupling a gap in r²SCAN+rVV10 is usually too narrow, so it needn't be nearer the real one than the gap without."], "values": {"host_band_gap_eV": 2.72, "stable_charges": [1, -1], "transition_levels": [{"charges": "+1/-1", "above_valence_band_eV": 1.96, "below_conduction_band_eV": 0.76}]}, "structure": {"cell": {"a": 11.186, "b": 3.8, "c": 12.283, "beta": 116.81}, "sites": [["Bi", "2e", 0.0936, 0.25, 0.388], ["In", "2e", 0.2401, 0.25, 0.7764], ["In", "2e", 0.4498, 0.25, 0.3563], ["Ga", "2e", 0.6666, 0.25, 0.9058], ["S", "2e", 0.0109, 0.25, 0.7803], ["S", "2e", 0.2381, 0.25, 0.1309], ["S", "2e", 0.4584, 0.25, 0.7336], ["S", "2e", 0.6418, 0.25, 0.0769], ["S", "2e", 0.656, 0.25, 0.5688], ["S", "2e", 0.8593, 0.25, 0.396]], "relaxed_in": "r²SCAN+rVV10", "starting_structure": "a calculated one from the Materials Project"}, "ground_state": {"method": "r²SCAN+rVV10", "program": "our DFT code", "energy_above_hull_meV_per_atom": 0, "magnetic_order": "none"}, "notes_on_the_results": {"notes": ["VASP then ran HSE06 on three of the defect's structures and on the perfect cell, with the atoms held. Those are the states that were stable in r²SCAN or might become so, and the hybrid hasn't tested any other charge. The valence-band top is the perfect cell's highest level, moved by r²SCAN's step from its k-point to the true top, and the gap of 2.7 eV is HSE06's by our DFT code. These values leave out spin–orbit coupling, which narrows the ground state's gap by 0.31 eV.", "As the Fermi level rises through the gap, the defect's charge goes from +1 to −1. (+1/−1) lies 1.96 eV above the valence-band top and 0.76 eV below the conduction-band bottom. It takes more than one electron at once (negative U), and there the charge 0 lies 0.62 eV higher.", "Counting from the valence-band top, the study from r²SCAN+rVV10's energies, in the same gap, has (+1/−1) at 1.87 eV.", "At a charge of +1, it has 1 S at 1.37 Å. At a charge of −1, it has 1 Ga at 1.53 Å, and one Ga atom has moved 1.3 Å towards it."]}, "run_times": {"this_property": ["Our DFT code, r²SCAN single point, 2 runs (20 atoms): 8 s (24 k-points) and 22 s (84 k-points) on 4 vCPUs (AMD EPYC 9R45).", "Our DFT code, r²SCAN single point with band energies, 5 runs (20 atoms): from 17 s (24 k-points, bands at 45 k-points) to 27 s (24 k-points, bands at 57 k-points) on 4 vCPUs, summing to 1.8 min.", "Our DFT code, HSE06 single point with band energies (20 atoms, 20 k-points, bands at 5 k-points): 2.4 min on 32 vCPUs (AMD EPYC).", "Our DFT code, r²SCAN DFPT Γ-point phonons, permittivity and Born charges with their ground state (20 atoms, 40 k-points, further k-points of its own for the field's response): 2.2 min on 16 vCPUs (Intel Xeon).", "pydefect, finite-size charge corrections, 16 runs: 2 to 3 s each on 4 vCPUs, summing to 35 s.", "Its runs, timed or not, include those on the perfect crystal, and the semilocal search for the defect's structures."]}}